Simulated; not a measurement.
{"formula": "AgCrSnS3", "space_group": "Cmcm", "property": "electronic permittivity and Born charges", "method": {"name": "HSE06 perturbation theory, with the ions held, on the structure from r²SCAN, in its magnetic order", "program": "dft", "known_error": "In our tests of HSE06 on 15 magnetic insulators, beside four in which it gave no value or didn't finish, the electronic permittivity was typically 6% from the measured one, and no crystal's mean error was much over 10%, except in two compounds of Eu, whose values were 20 and 51% too high."}, "notes": ["The indices and the reflectance, at normal incidence, hold well below the gap and above the vibrations, and the polarisability is by Clausius and Mossotti's relation. A single permittivity is a mean over directions, and the single index and the reflectance follow from the mean electronic permittivity. The principal indices are listed lowest first, and the birefringence is their spread.", "Tensors have x along a and y in the plane of a and b, and a Born tensor is that of the atom at its site's listed position, with a row for each direction of the field. An element's sites are numbered in the structure's order.", "The structure's stability wasn't tested in HSE06.", "The values leave out spin–orbit coupling.", "The remaining notes are on the crystal's structure and ground state.", "r²SCAN can choose the wrong magnetic order, or give one to a crystal that really has none."], "caution": "Some of these results are doubtful; see the notes after them.", "values": {"electronic_permittivity": 9.61, "refractive_index": 3.1, "principal_refractive_indices": [3.003, 3.028, 3.263], "birefringence": 0.26, "reflectance_below_the_gap": 0.262, "electronic_polarisability_Å3_per_formula_unit": 22.4, "electronic_permittivity_tensor": [[10.6, 0, 0], [0, 9.02, 0], [0, 0, 9.17]], "born_charges_e": [{"site": "Ag", "mean": 1.28, "tensor": [[1.21, 0, 0], [0, 1.37, 0], [0, 0, 1.25]]}, {"site": "Cr", "mean": 2.59, "tensor": [[3.42, 0, 0], [0, 2.13, 1.19], [0, 0.88, 2.21]]}, {"site": "Sn", "mean": 2.79, "tensor": [[2.0, 0, 0], [0, 2.26, 0], [0, 0, 4.1]]}, {"site": "S1", "mean": -2.27, "tensor": [[-2.25, 0, 0], [0, -1.71, 0], [0, 0, -2.86]]}, {"site": "S2", "mean": -2.19, "tensor": [[-2.19, 0, 0], [0, -2.03, -0.28], [0, -0.35, -2.35]]}]}, "structure": {"cell": {"a": 3.58, "b": 14.704, "c": 9.624}, "sites": [["Ag", "4c", 0, 0.3169, 0.25], ["Cr", "4a", 0, 0, 0], ["Sn", "4c", 0, 0.6626, 0.25], ["S", "4c", 0, 0.0376, 0.25], ["S", "8f", 0, 0.3903, 0.0219]], "relaxed_in": "r²SCAN", "starting_structure": "a calculated one from the Open Quantum Materials Database"}, "ground_state": {"method": "r²SCAN", "program": "dft", "energy_above_hull_meV_per_atom": 54, "magnetic_order": "antiferromagnetic"}, "notes_on_the_results": {"notes": ["Those differ slightly, which adds to the error of any difference between the runs, and can by itself fail a check.", "The field's first k-mesh was too coarse, so HSE06's response is from a finer one.", "Where the gap without exact exchange is narrow or closed, as it is here, HSE06's electronic permittivity can be far off.", "The remaining notes are on the crystal's structure and ground state.", "In rougher runs, whose k-points may differ, another magnetic order lies only 3.5 meV per Cr above the one that is given, and has a gap in r²SCAN that is about 0.4 eV narrower.", "Without a U, the gap in r²SCAN of a compound with moments on an open d shell can be several times too narrow."]}, "run_times": {"this_property": ["HSE06 single point (12 atoms, 48 k-points, spin-polarised): 69 s on 16 vCPUs (Intel Xeon).", "HSE06 DFPT permittivity and Born charges with their ground state (12 atoms, 48 k-points, spin-polarised): 41 min on 32 vCPUs (Intel Xeon).", "PBEsol+U single point, 12 runs (12 atoms, spin-polarised): from 8 s (24 k-points, light settings) to 26 s (40 k-points) on 4 vCPUs (Intel Xeon), summing to 3.1 min.", "PBEsol+U single point (12 atoms, 192 k-points, spin-polarised): 14 s on 16 vCPUs (Intel Xeon).", "PBEsol+U search for the lowest filling of the orbitals, 2 runs (12 atoms, 10 k-points, spin-polarised, light settings): 10 s each on 4 vCPUs (Intel Xeon).", "PBEsol+U single point with band energies, 4 runs (12 atoms, 192 k-points, spin-polarised): from 20 s (bands at 30 k-points) to 40 s (bands at 159 k-points) on 16 vCPUs (Intel Xeon), summing to 2.0 min.", "HSE06 DFPT permittivity and Born charges with their ground state (12 atoms, 144 k-points, further k-points of its own for the field's response, spin-polarised): 26 min on 32 vCPUs (Intel Xeon).", "Together these used 37 vCPU-hours."]}}